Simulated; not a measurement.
{"formula": "C15H16N5O3", "space_group": "P-1", "property": "refractive index and optical absorption", "method": {"name": "r²SCAN+rVV10 by independent particles, moved to HSE06's gap, without excitons, local fields, phonons or spin–orbit coupling", "program": "dft", "known_error": "We have no test on magnets, and in our tests on 54 other crystals with direct gaps over 1.2 eV, it missed the refractive index measured below the gap by 3% on average."}, "notes": ["In a magnet one shift for all transitions is crude, and those within an ion's own shell, which colour many such crystals, are missing. Local fields, which are strong in a molecule or a molecular ion, would lower the index most along its bonds, and can halve the birefringence, though they hardly changed a carbonate's.", "The onsets rest on HSE06's gap, which is too narrow in such crystals, and leave out excitons, which lower a real edge and so take back much of that error, or reverse it. In our two tests, that gap lay 0.3 and 0.4 eV above the measured edge of absorption.", "Coordinates of k are in the reciprocal axes of the conventional cell.", "The remaining notes are on the crystal's structure and ground state.", "r²SCAN+rVV10 can choose the wrong magnetic order, or give one to a crystal that really has none."], "caution": "The crystal's structure or ground state is in some doubt; see the notes after the results.", "values": {"refractive_index_at_long_wavelengths": 1.8, "electronic_permittivity": 3.26, "refractive_index_at_589_nm": 1.94, "refractive_index_at_589_nm_by_polarisation": {"nearly perpendicular to the bc plane": 1.82, "at 10° from b": 1.9, "at 14° from c": 2.1}, "birefringence_at_long_wavelengths": 0.262, "birefringence_at_589_nm": 0.289, "abbe_number": null, "onset_of_direct_absorption_at_1_per_μm_eV": 2.26, "onset_above_band_gap_eV": 0.02, "onset_of_direct_absorption_at_10_per_μm_eV": 2.26, "direct_absorption_at_589_nm_per_μm": 0, "efficiency_of_an_ideal_solar_cell_0.5_μm_thick_by_direct_absorption_percent": 7.4}, "structure": {"cell": {"a": 6.508, "b": 10.251, "c": 10.575, "alpha": 85.89, "beta": 81.06, "gamma": 86.27}, "sites": [["C", "2i", 0.0076, 0.0691, 0.1071], ["C", "2i", 0.0506, 0.1234, 0.4459], ["C", "2i", 0.1462, 0.921, 0.5578], ["C", "2i", 0.1791, 0.9833, 0.9086], ["C", "2i", 0.1851, 0.0524, 0.0167], ["C", "2i", 0.1963, 0.0449, 0.5038], ["C", "2i", 0.1863, 0.443, 0.8623], ["C", "2i", 0.1892, 0.5687, 0.8042], ["C", "2i", 0.2092, 0.3379, 0.7845], ["C", "2i", 0.2333, 0.3625, 0.6525], ["C", "2i", 0.2326, 0.492, 0.6022], ["C", "2i", 0.2575, 0.5217, 0.4619], ["C", "2i", 0.2543, 0.8065, 0.2461], ["C", "2i", 0.2995, 0.573, 0.2056], ["C", "2i", 0.3472, 0.3365, 0.1822], ["H", "2i", 0.0156, 0.1197, 0.1927], ["H", "2i", 0.0889, 0.2206, 0.4058], ["H", "2i", 0.1187, 0.8544, 0.3015], ["H", "2i", 0.1697, 0.4298, 0.9656], ["H", "2i", 0.1759, 0.6532, 0.862], ["H", "2i", 0.2085, 0.238, 0.8259], ["H", "2i", 0.199, 0.306, 0.1609], ["H", "2i", 0.2526, 0.2839, 0.5882], ["H", "2i", 0.2561, 0.7521, 0.6264], ["H", "2i", 0.2386, 0.811, 0.1452], ["H", "2i", 0.3312, 0.0905, 0.0308], ["H", "2i", 0.3505, 0.0789, 0.5048], ["H", "2i", 0.3304, 0.9231, 0.7492], ["H", "2i", 0.3937, 0.8551, 0.2584], ["H", "2i", 0.4201, 0.2566, 0.2357], ["H", "2i", 0.4469, 0.3637, 0.093], ["O", "2i", 0.2922, 0.8469, 0.6154], ["O", "2i", 0.3143, 0.595, 0.0897], ["O", "2i", 0.3564, 0.9709, 0.8221], ["N", "2i", 0.2109, 0.5936, 0.6773], ["N", "2i", 0.2499, 0.647, 0.4207], ["N", "2i", 0.2865, 0.4186, 0.3903], ["N", "2i", 0.2692, 0.6698, 0.2921], ["N", "2i", 0.3122, 0.4476, 0.2624]], "relaxed_in": "r²SCAN+rVV10", "starting_structure": "a measured one from the Crystallography Open Database"}, "ground_state": {"method": "r²SCAN+rVV10", "program": "dft", "energy_above_hull_meV_per_atom": 259, "magnetic_order": "antiferromagnetic"}, "notes_on_the_results": {"notes": ["Every transition is moved up by 0.98 eV, which makes the least direct gap 2.26 eV, as in HSE06. The band gap in HSE06 is 2.24 eV, and without phonons nothing is absorbed between the two.", "The transition across r²SCAN+rVV10's least direct gap, at the zone-boundary point k = (0, 0.5, 0), is weak: its Kane energy 2|p|²/m is 0.04 eV, as a mean over polarisations. The first transition at that point whose mean Kane energy is 1 eV or more lies 2.10 eV higher. But absorption is strong just above that gap, so the transition across the least direct gap doesn't describe the edge.", "Up to 9 eV, the mean ε₂, smoothed by 0.1 eV, has 7 peaks, of which the lowest in energy and the most prominent are 0.27 at 3.0 eV, 5.1 at 4.8 eV, 3.5 at 5.7 eV and 3.0 at 6.9 eV.", "The mean index rises by 0.0037 from 656 to 486 nm, for an Abbe number of 258.8, which doesn't count, since the crystal absorbs at or near those wavelengths.", "Sunlight (AM1.5G) offers 10.0 mA/cm² above the band gap of 2.24 eV, of which a film 500 nm thick on a mirror, with no reflection at its front, absorbs 4.2. With only the radiative loss of a perfect absorber with that gap, a film's efficiency would be 7.4%.", "The remaining notes are on the crystal's structure and ground state.", "Its volume ends 8% smaller than in the measured structure from which it began. The calculation leaves out thermal and zero-point expansion.", "Where a spin is spread over several atoms, as here, the gap in r²SCAN+rVV10 was typically about half of HSE06's in our tests."]}, "run_times": {"this_property": ["HSE06 single point with band energies (78 atoms, 12 k-points, bands at 5 k-points, spin-polarised): 2.6 min on 32 vCPUs (Intel Xeon).", "r²SCAN+rVV10 single point with independent-particle optics (78 atoms, 60 k-points, 30-point k-mesh for the optics, 295 bands, k·p interpolation between the k-points, spin-polarised): 3.6 min on 16 vCPUs (AMD EPYC).", "r²SCAN+rVV10 single point with independent-particle optics (78 atoms, 60 k-points, 1 k-point for the optics, 92 empty bands, spin-polarised): 3.5 min on 16 vCPUs (AMD EPYC).", "Together these used 3.3 vCPU-hours."]}}